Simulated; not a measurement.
{"formula": "Cu5SnP", "space_group": "P4/mmm", "property": "plasma frequency and Fermi velocity", "method": {"name": "r²SCAN", "program": "The DFT code and BoltzTraP2 26.3.1", "known_error": "In our tests on 28 metals, its plasma frequencies missed the measured ones by 13% in the median and were mostly too high, most of all in the magnets Fe and FeSn, at 1.7 and 2.6 times the measured."}, "notes": ["BoltzTraP2 interpolated the bands from 196 irreducible k-points. The sums over the Fermi surface are at 300 K, without spin–orbit coupling. The plasma frequency is Drude's, unscreened. All electrons are taken to have one mean free path λ, which isn't calculated. Correlations that make electrons heavier are left out.", "The remaining notes are on the crystal's structure and ground state.", "r²SCAN puts grey tin, the reference for Sn, about 0.1 eV per atom too far below white tin, the metal (against the real difference in Mehl et al., arXiv:2010.07168). So a metal's formation energy can be about 0.1 eV too high for each Sn atom, as our fit to measured intermetallics also finds, with a wide scatter. That changes its energy above the hull only where elemental Sn is a competing phase."], "structure": {"cell": {"a": 3.926, "c": 6.275}, "sites": [["Cu", "1a", 0, 0, 0], ["Cu", "4i", 0, 0.5, 0.2944], ["Sn", "1c", 0.5, 0.5, 0], ["P", "1b", 0, 0, 0.5]], "relaxed_in": "r²SCAN", "starting_structure": "a calculated one from the Open Quantum Materials Database"}, "values": {"plasma_frequency_eV": 5.61, "rms_fermi_velocity_1e5_m_per_s": 8.19, "resistivity_times_mean_free_path_1e-16_ohm_m2": 13.5, "lowest_plasma_frequency_eV": 5.1, "highest_plasma_frequency_eV": 5.85, "resistivity_times_mean_free_path_along_best_axis_1e-16_ohm_m2": 12.9, "resistivity_times_mean_free_path_along_worst_axis_1e-16_ohm_m2": 15.0}, "ground_state": {"method": "r²SCAN", "program": "dft", "energy_above_hull_meV_per_atom": 43, "magnetic_order": "none"}, "notes_on_the_results": {"notes": ["The plasma frequency is 5.85 eV in the ab plane and 5.10 along c, with a root mean square of 5.61. On their own k-mesh, these sums have 0.25 states per eV and atom at the Fermi level.", "The resistivity times λ is 12.9 × 10⁻¹⁶ Ω m² in the ab plane and 15.0 along c, with a harmonic mean of 13.5."]}, "run_times": {"this_property": ["r²SCAN single point with band energies, 2 runs (7 atoms, 490 k-points): 20 s (bands at 196 k-points) and 23 s (bands at 84 k-points) on 4 vCPUs (AMD EPYC).", "r²SCAN single point with band energies (7 atoms, 490 k-points, bands at 320 k-points): 12 s on 16 vCPUs (AMD EPYC).", "BoltzTraP2, band interpolation and Boltzmann transport, 2 runs (7 atoms, 5 bands): 10 s (84 irreducible k-points) and 12 s (196 irreducible k-points) on 4 vCPUs (AMD EPYC).", "Together these used 7.5 vCPU-minutes."]}}